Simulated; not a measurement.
{"formula": "RbBe2(BO3)F2", "space_group": "R-3c", "property": "Seebeck coefficient against doping and temperature", "of": {"carriers": "holes"}, "method": {"name": "Boltzmann equation at a constant relaxation time, on r²SCAN's bands with spin–orbit coupling", "program": "The DFT code and BoltzTraP2 26.3.1", "known_error": "In our only tests with gaps over 1 eV in r²SCAN, on three oxides and TiCoSb, whose gaps reach 2.2 eV, it fell short of all 14 measured coefficients, typically by a third. Our checks add no k-points between the lines that a note describes, so a value can occasionally be off by several times what they show, above all where many bands cross near an edge, as in a supercell."}, "notes": ["Each mass is that of one parabolic band with as many holes and the same conductivity or Seebeck coefficient.", "While one sign of carrier conducts, the coefficient depends on how the relaxation time changes with energy, and not on its length. The second set of values has scattering in proportion to the density of states, which in doped crystals missed measurements by more, nearly always falling short, and sometimes had the wrong sign.", "Doping only moves the Fermi level in the static crystal's bands, which is crude at 10²¹ per cm³. Phonon drag and polarons are left out, and whether the crystal can be so doped or so heated isn't calculated.", "The remaining notes are on the crystal's structure and ground state.", "The gap in r²SCAN is typically 20 to 30% too narrow, by our tests."], "caution": "Some of these results are doubtful; see the notes after them.", "values": {"net_doping_per_cm3": [1e+18, 1e+19, 1e+20, 1e+21], "seebeck_coefficient_microvolt_per_K": {"300 K": [716, 518, 321, 133], "600 K": [788, 589, 391, 197], "900 K": [832, 634, 436, 240]}, "seebeck_coefficient_with_scattering_by_density_of_states_microvolt_per_K": {"300 K": [663, 465, 272, 104], "600 K": [746, 547, 350, 156], "900 K": [792, 594, 395, 200]}, "seebeck_coefficient_by_axis_microvolt_per_K": {"a": {"300 K": [717, 519, 322, 134], "600 K": [788, 590, 392, 197], "900 K": [832, 634, 436, 240]}, "c": {"300 K": [null, null, null, null], "600 K": [null, null, null, null], "900 K": [null, null, null, null]}}, "conductivity_over_relaxation_time_1e18_per_ohm_m_s": {"300 K": [0.0082, 0.082, 0.81, 7.4], "600 K": [0.0062, 0.062, 0.61, 5.6], "900 K": [0.0046, 0.046, 0.46, 4.3]}, "conductivity_over_relaxation_time_by_axis_1e18_per_ohm_m_s": {"a": {"300 K": [0.012, 0.12, 1.2, 11], "600 K": [0.0091, 0.091, 0.91, 8.4], "900 K": [0.0068, 0.068, 0.68, 6.4]}, "c": {"300 K": [null, null, null, null], "600 K": [null, null, null, null], "900 K": [null, null, null, null]}}, "fermi_level_below_the_valence_band_top_eV": {"300 K": [-0.15, -0.09, -0.03, 0.05], "600 K": [-0.36, -0.24, -0.12, 0.01], "900 K": [-0.6, -0.42, -0.24, -0.05]}, "conductivity_mass_in_electron_masses": {"300 K": [3.4, 3.4, 3.5, 3.8], "600 K": [4.6, 4.6, 4.6, 5.0], "900 K": [6.1, 6.1, 6.2, 6.6]}, "seebeck_mass_in_electron_masses": {"300 K": [5.6, 5.6, 5.6, 5.2], "600 K": [4.9, 4.9, 4.9, 4.7], "900 K": [4.6, 4.6, 4.6, 4.5]}, "highest_power_factor_over_relaxation_time_1e10_W_per_m_K2_s": {"300 K": 14, "600 K": 22, "900 K": 25}, "doping_at_that_power_factor_per_cm3": {"300 K": 6e+20, "600 K": 1e+21, "900 K": 1e+21}, "seebeck_coefficient_at_that_power_factor_microvolt_per_K": {"300 K": 169, "600 K": 197, "900 K": 240}, "gap_of_these_bands_eV": 6.74}, "structure": {"cell": {"a": 4.442, "c": 39.535}, "sites": [["Rb", "6b", 0, 0, 0], ["Be", "12c", 0, 0, 0.0976], ["B", "6a", 0, 0, 0.25], ["O", "18e", 0.3087, 0, 0.25], ["F", "12c", 0, 0, 0.1362]], "relaxed_in": "r²SCAN", "starting_structure": "a calculated one from the Open Quantum Materials Database"}, "ground_state": {"method": "r²SCAN", "program": "dft", "energy_above_hull_meV_per_atom": 0, "magnetic_order": "none"}, "notes_on_the_results": {"notes": ["The bands have a gap of 6.74 eV, against a gap of 6.74 eV without spin–orbit coupling.", "The sums count the calculated bands' states within 1.2 eV of the band edges, with BoltzTraP2's limit on the Fermi function's argument (fd._FD_XMAX) set to 60. For the second set, our script finds the mean squared velocity at each energy in bins of 0.005 meV, on up to eight randomly shifted k-meshes.", "BoltzTraP2 interpolated the bands from 556 k-points that symmetry leaves distinct, and misses further points near the edges by about 1 meV. The crystal's lattice planes lie up to 13.2 Å apart, so each k-point near a band edge was put on a line of 16 across the zone, at right angles to those planes. As a check, the sums were repeated with lines of half as many, and with a Fourier series that is smoother from one line to the next, each time with other random shifts. That changes the given tables of Seebeck coefficients and conductivities by 4% or less, with a coefficient's size taken as at least 86 μV/K and at most 500. Any that it changes by over 5%, or doesn't give, is null, as is an axis's coefficient wherever its conductivity is. So is any mass or power factor that rests on one, or itself changes by over 10%, or whose best doping isn't settled.", "The values without an axis are for grains of all orientations side by side. It can conduct under 5% as well along c as it does at best, so the coefficient there is of little use.", "The highest power factor is sought among the dopings of 10¹⁷ to 10²¹ per cm³ that give the coefficient the carriers' own sign, and leave the Fermi level within 0.5 eV of the gap. At 600 and 900 K it is still rising at one of those limits."]}, "run_times": {"this_property": ["r²SCAN+SOC single point with band energies, 3 runs (18 atoms, 49 k-points): from 14 s (bands at 42 k-points) to 20 s (bands at 29 k-points) on 16 vCPUs (Intel Xeon), summing to 51 s.", "r²SCAN+SOC single point with band energies, 2 runs (18 atoms, 49 k-points): 44 s (bands at 246 k-points) and 48 s (bands at 245 k-points) on 16 vCPUs (Intel Xeon).", "BoltzTraP2, band interpolation and Boltzmann transport, 3 runs (18 atoms, 10 bands): from 23 s (284 irreducible k-points) to 29 s (556 irreducible k-points) on 4 vCPUs (AMD EPYC), summing to 76 s.", "Together these used 43 vCPU-minutes."]}}